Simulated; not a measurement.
{"material": "amorphous Al₈₀Na₂₀ oxide", "family": "silicate glasses and oxynitrides", "design": {"base": "Al", "second": "Na", "second_percent": 20, "third": null, "third_percent": 0, "fourth": null, "fourth_percent": 0, "nitrogen": 0}, "nominal_atomic_percent": {"Al": 34.78, "Na": 8.7, "O": 56.52}, "method": "One cell of this glass, which learned potentials quenched from the melt and DFT then relaxed. One cell's values scatter about the glass's. Springs kept the hot anions from pairing. So fast a quench leaves more disorder than a real glass has, and the composition may really crystallise or unmix. VASP then calculated the cells in r²SCAN+rVV10 at one k-point, without spin. A cell counts as relaxed if no force is over 0.15 eV/Å. A learned potential proposes how the ions follow a strain or a field, and directions in which it slides are pinned. That can leave one cell's modulus a fifth too high. The moduli are Voigt's averages, an upper bound. Neighbours are counted within 1.32 times the cation's usual distance to its three nearest anions, and their means are over the cations. The mean bond length averages each kind of bond's median. The formation energy is from the elements' crystals and molecules, whose runs had their own cutoff and k-meshes, with no correction. The electrons' responses are plain r²SCAN's. The spectrum is of independent electrons on a finer mesh, with the empty bands raised by HSE06's shift. Tauc's line is fitted where α is 30,000 to 200,000 per cm, and no gap is given where it ends well below the cells' lowest transitions. The index is at 633 nm, from ε∞ in a finite field, with that spectrum's dispersion.", "check_against_measurements": {"summary": "Against measurements on dense films and bulk glasses of oxides and oxynitrides, this method's mean error, and its root-mean-square error in a change, were: density 1% low and 5% (45 cases); Young's modulus 18% low and 21% (29 cases); index 1% high and 3% (34 cases); dielectric constant κ 3% low and 37% (76 cases); Tauc gap 13% low and 23% (31 cases, and 1 with no value). Over amorphous materials of all sorts, they were 1% high and 2% for 50 bond lengths, and 1% high and 13% for 53 coordination numbers. No formation energy or thermal conductivity was compared.", "properties": {"density": {"bar": "met", "least_change_taken_as_resolved": "12%"}, "Young's modulus": {"bar": "missed, with an error in a change of 21% (23% among films), against a bar of 11% and 64% for predicting no change", "least_change_taken_as_resolved": "26%"}, "refractive index": {"bar": "missed, with an error in a change of 4.1% among films, against a bar of 3.5% and 19% for predicting no change", "least_change_taken_as_resolved": "7%"}, "dielectric constant κ": {"bar": "missed, with an error in a change of 37% (45% among films), against a bar of 15% and 90% for predicting no change", "least_change_taken_as_resolved": "57%"}, "Tauc gap": {"bar": "missed, with an error in a change of 23%, against a bar of 9% and 39% for predicting no change", "least_change_taken_as_resolved": "26%"}, "mean bond length": {"bar": "missed, with an error in a change of 2.7% among films, against a bar of 2% and 22% for predicting no change", "least_change_taken_as_resolved": "4%"}, "mean coordination number": {"bar": "missed, with an error in a change of 13% (15% among films), against a bar of 10% and 69% for predicting no change", "least_change_taken_as_resolved": "17%"}}}, "atoms_in_the_cell": {"Al": 34, "Na": 8, "O": 55}, "density_g_per_cm3": 2.792, "youngs_modulus_gpa": 112.613, "mean_coordination": 4.381, "mean_bond_length_angstrom": 1.925, "formation_energy_ev_per_atom": -3.053, "bulk_modulus_gpa": 74.489, "shear_modulus_gpa": 45.116, "failures": [], "structure_from_the_learned_potential": {"cubic_cell_side_angstrom": 10.572, "positions_angstrom": {"Al": [[5.07, 10.289, 5.079], [1.455, 6.594, 3.268], [8.492, 2.34, 6.29], [8.795, 7.59, 7.787], [5.18, 0.574, 9.823], [2.651, 0.932, 1.328], [2.33, 9.946, 9.296], [7.967, 9.65, 10.06], [6.85, 1.651, 3.747], [0.954, 2.969, 2.007], [6.05, 7.655, 6.185], [10.499, 8.007, 0.237], [5.892, 7.538, 0.586], [7.249, 6.845, 3.376], [4.076, 4.431, 6.851], [10.144, 5.309, 8.729], [3.244, 1.631, 7.68], [7.343, 4.993, 7.657], [3.089, 8.734, 6.772], [4.06, 7.011, 8.555], [3.659, 8.879, 2.691], [10.428, 0.09, 0.414], [6.364, 0.178, 7.503], [4.369, 6.184, 4.041], [10.013, 1.585, 4.366], [6.087, 2.501, 0.987], [2.324, 4.321, 9.113], [6.032, 9.907, 1.962], [0.997, 5.516, 0.911], [3.474, 4.356, 1.551], [0.118, 7.454, 6.018], [8.87, 9.607, 2.84], [6.474, 4.562, 2.356], [5.09, 3.507, 9.365]], "Na": [[1.54, 10.052, 4.595], [1.078, 3.5, 6.187], [10.22, 0.155, 7.66], [8.759, 2.8, 10.06], [4.057, 2.889, 4.264], [9.407, 4.605, 4.44], [8.276, 9.965, 5.396], [8.603, 5.403, 0.698]], "O": [[7.8, 1.027, 7.159], [6.23, 9.438, 6.226], [2.525, 5.031, 0.121], [6.709, 6.438, 1.685], [2.589, 10.217, 2.496], [3.391, 0.319, 10.364], [9.43, 8.636, 6.556], [7.066, 8.939, 0.842], [5.633, 4.368, 7.879], [0.874, 1.324, 1.066], [5.321, 6.874, 9.686], [8.187, 3.996, 6.547], [3.432, 2.937, 8.99], [9.693, 9.299, 1.307], [7.411, 3.655, 1.095], [8.921, 8.269, 9.432], [5.088, 9.617, 3.48], [0.091, 6.348, 10.103], [4.858, 3.826, 0.506], [4.456, 7.515, 6.87], [6.494, 10.024, 9.133], [4.667, 8.57, 1.313], [1.957, 5.044, 2.523], [1.95, 0.502, 8.025], [8.328, 2.179, 4.476], [0.739, 4.058, 8.508], [0.005, 4.068, 1.028], [2.801, 2.657, 1.885], [4.754, 0.758, 8.001], [3.266, 2.889, 6.466], [0.456, 2.749, 3.637], [5.76, 1.276, 5.055], [0.755, 7.161, 1.704], [5.91, 2.771, 2.8], [7.257, 6.795, 7.184], [8.436, 5.013, 9.036], [4.68, 5.115, 2.673], [6.123, 2.15, 9.722], [3.079, 7.399, 3.532], [9.037, 0.499, 10.044], [4.043, 5.12, 5.313], [1.579, 8.306, 6.159], [3.527, 10.082, 5.775], [5.537, 0.756, 1.043], [7.421, 0.169, 2.842], [10.095, 6.406, 7.372], [10.188, 1.818, 6.108], [8.256, 8.199, 3.607], [5.837, 7.127, 4.498], [9.992, 10.507, 3.843], [7.525, 5.159, 3.636], [0.323, 6.479, 4.57], [3.227, 5.474, 8.092], [3.053, 8.512, 8.601], [0.888, 9.427, 10.158]]}}, "structure_relaxed_by_dft": {"cubic_cell_side_angstrom": 10.562, "positions_angstrom": {"Al": [[5.06, 10.281, 5.076], [1.446, 6.585, 3.268], [8.493, 2.328, 6.287], [8.777, 7.585, 7.782], [5.177, 0.575, 9.815], [2.647, 0.939, 1.33], [2.327, 9.935, 9.292], [7.957, 9.64, 10.054], [6.846, 1.652, 3.742], [0.959, 2.977, 2.0], [6.037, 7.648, 6.18], [10.486, 8.001, 0.236], [5.891, 7.521, 0.584], [7.243, 6.836, 3.381], [4.067, 4.424, 6.838], [10.132, 5.306, 8.72], [3.239, 1.629, 7.675], [7.335, 4.987, 7.648], [3.071, 8.719, 6.762], [4.046, 7.001, 8.547], [3.651, 8.872, 2.691], [10.416, 0.092, 0.419], [6.359, 0.175, 7.496], [4.36, 6.184, 4.036], [10.015, 1.587, 4.36], [6.089, 2.492, 0.988], [2.321, 4.318, 9.105], [6.028, 9.888, 1.964], [1.005, 5.523, 0.904], [3.479, 4.363, 1.55], [0.098, 7.445, 6.006], [8.867, 9.596, 2.838], [6.468, 4.556, 2.354], [5.092, 3.51, 9.358]], "Na": [[1.545, 10.049, 4.585], [1.073, 3.511, 6.181], [10.228, 0.128, 7.628], [8.725, 2.789, 10.035], [4.068, 2.889, 4.267], [9.39, 4.582, 4.443], [8.257, 9.963, 5.377], [8.602, 5.398, 0.695]], "O": [[7.803, 1.008, 7.146], [6.221, 9.428, 6.223], [2.539, 5.048, 0.116], [6.721, 6.426, 1.682], [2.589, 10.215, 2.498], [3.391, 0.32, 10.358], [9.405, 8.631, 6.548], [7.059, 8.924, 0.844], [5.627, 4.36, 7.864], [0.871, 1.328, 1.073], [5.316, 6.862, 9.673], [8.186, 3.984, 6.548], [3.432, 2.936, 8.987], [9.682, 9.285, 1.308], [7.42, 3.641, 1.109], [8.914, 8.26, 9.426], [5.082, 9.612, 3.477], [0.101, 6.35, 10.085], [4.865, 3.827, 0.511], [4.444, 7.509, 6.866], [6.486, 10.012, 9.126], [4.668, 8.54, 1.325], [1.962, 5.044, 2.514], [1.951, 0.499, 8.023], [8.327, 2.171, 4.474], [0.741, 4.058, 8.493], [0.016, 4.073, 1.013], [2.802, 2.664, 1.869], [4.752, 0.762, 7.993], [3.259, 2.882, 6.458], [0.456, 2.761, 3.631], [5.757, 1.276, 5.05], [0.751, 7.158, 1.704], [5.9, 2.771, 2.8], [7.246, 6.782, 7.169], [8.424, 5.014, 9.029], [4.68, 5.124, 2.667], [6.121, 2.151, 9.713], [3.07, 7.394, 3.532], [9.018, 0.5, 10.049], [4.032, 5.116, 5.302], [1.556, 8.303, 6.152], [3.519, 10.062, 5.766], [5.54, 0.749, 1.043], [7.42, 0.167, 2.841], [10.075, 6.398, 7.361], [10.191, 1.816, 6.1], [8.252, 8.191, 3.614], [5.825, 7.123, 4.495], [9.988, 10.499, 3.838], [7.504, 5.15, 3.652], [0.31, 6.458, 4.565], [3.223, 5.464, 8.077], [3.04, 8.499, 8.591], [0.887, 9.42, 10.155]]}}, "run_times": ["melt and quench on the learned potential PET-MAD-S 1.6 (with VASP's single points, to correct its pressure), 6 runs (97 to 101 atoms): 4,642 to 6,395 s each on 4 vCPUs (AMD EPYC, Intel Xeon).", "r²SCAN+rVV10 relaxation in VASP, 6 runs (97 to 101 atoms): 400 to 614 s each on 16 vCPUs (AMD EPYC).", "r²SCAN response to a field in VASP, 4 runs (97 to 101 atoms): 885 to 1,581 s each on 16 vCPUs (AMD EPYC).", "r²SCAN+rVV10 force constants in VASP, 4 runs (97 to 101 atoms): 695 to 1,132 s each on 16 vCPUs (AMD EPYC, Intel Xeon).", "r²SCAN+rVV10 elastic constants in VASP, 6 runs (97 to 101 atoms): 1,272 to 2,320 s each on 16 vCPUs (AMD EPYC, Intel Xeon).", "HSE06 levels in VASP, 4 runs (97 to 101 atoms): 90 to 165 s each on 16 vCPUs (AMD EPYC).", "r²SCAN optical spectrum in VASP, 4 runs (97 to 101 atoms): 432 to 588 s each on 16 vCPUs (AMD EPYC)."]}